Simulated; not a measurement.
{"formula": "Bi2In4S9", "space_group": "P-3c1", "property": "self-trapping of a carrier as a small polaron", "of": {"carrier": "electron"}, "method": {"name": "r²SCAN supercell at one k-point, searched from several distortions in PBEsol, with the carrier's self-interaction avoided by taking its energy from an orbital of the distorted, neutral cell and its forces from a run with a twentieth of it, and corrected for the cell's size", "program": "VASP 6.6.1, with our DFT code for the permittivities, and pydefect 0.10.1 for the correction", "known_error": "In 34 cases in oxides and halides, of which only three were free holes, it agreed with measurement on whether a carrier traps itself."}, "notes": ["A starting distortion around a single atom was calculated for In, and for no other element.", "The values leave out spin–orbit coupling.", "The remaining notes are on the crystal's structure and ground state.", "Without spin–orbit coupling, the gap in r²SCAN of a compound of Pb, Bi or Po can be far wider than the real one, as it is in PbTe and Bi₂Te₃.", "With spin–orbit coupling a gap in r²SCAN is usually too narrow, so it needn't be nearer the real one than the gap without."], "caution": "The crystal's structure or ground state is in some doubt; see the notes after the results.", "structure": {"cell": {"a": 6.765, "c": 18.208}, "sites": [["Bi", "4c", 0, 0, 0.146], ["In", "4d", "1/3", "2/3", 0.0199], ["In", "4d", "1/3", "2/3", 0.3154], ["S", "6f", 0.32, 0, 0.25], ["S", "12g", 0.0343, 0.3829, 0.919]], "relaxed_in": "r²SCAN", "starting_structure": "a calculated one from the Alexandria database"}, "values": {"trapping_energy_eV": 0.0}, "ground_state": {"method": "r²SCAN", "program": "our DFT code", "energy_above_hull_meV_per_atom": 54, "magnetic_order": "none"}, "notes_on_the_results": {"notes": ["The supercell has 90 atoms, and its images lie 11.7 Å apart. In that cell, at one mean-value k-point, away from Γ, VASP relaxed three starting distortions with PBEsol, and then with r²SCAN the two lowest that stayed localised. In r²SCAN, at that k-point, the undistorted cell's lowest empty orbital is 49% on In, 45% on S and 7% on Bi, counting only what lies within spheres about the atoms, which would miss much of it if it is s-like. The electron's level is the energy of the lowest empty orbital of the distorted, neutral cell.", "A localised electron is only metastable, and costs 0.10 eV more than a free one at the conduction-band bottom. So the trapping energy is given as 0. Its level lies 0.14 eV below that edge, and the distortion costs 0.24 eV.", "28% of its orbital is on one In. The In's 6 bonds to S, of 2.59 to 2.73 Å, lengthen by between 0.04 and 0.09 Å.", "These energies already include pydefect's correction for the cell's small size, mostly for the ions' polarisation beyond it. It lowers the electron's energy by 0.08 eV and deepens its level by 0.17 eV, but those parts depend on the supercell, and only the totals belong to the crystal. The correction uses a high-frequency permittivity of 8.9 to 9.2 by axis, and a static permittivity of 25 to 29 by axis.", "The remaining notes are on the crystal's structure and ground state.", "Another structure of this formula, a measured one (COD 2107395) in space group P2_1/m, lies 48 meV per atom below the crystal.", "The ground state's band edges weren't searched for again with spin–orbit coupling, so its gap with that may be too wide."]}, "run_times": {"this_property": ["Our DFT code, r²SCAN single point (30 atoms, 36 k-points): 20 s on 4 vCPUs (AMD EPYC).", "Our DFT code, r²SCAN DFPT Γ-point phonons, permittivity and Born charges with their ground state (30 atoms, 36 k-points, further k-points of its own for the field's response): 2.3 min on 16 vCPUs (AMD EPYC).", "pydefect, finite-size charge corrections, 5 runs: 3 to 7 s each on 4 vCPUs (AMD EPYC), summing to 23 s."]}}